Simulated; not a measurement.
{"formula": "Fe3Ir3Si2", "space_group": "R3m", "property": "Bader charges", "method": {"name": "r²SCAN, with Bader's analysis of the density", "program": "our DFT code", "known_error": "In our tests on over 100 crystals, our DFT code's and VASP's mean charges of an element differed by 0.01 e in the median, and by about 0.3 e at most, in perchlorates, where our DFT code's match a calculation with all the electrons."}, "notes": ["Sites are numbered by element in the order of the structure's list, and are given only where an element's atoms differ by 0.05 e or more.", "A Bader charge is not an oxidation state: in a salt it's usually smaller, and in an alloy it also counts how the atoms share the space.", "Our own script averages the atoms' charges, and gives any maximum of the density on a bond between two like atoms of a non-metal or metalloid to those atoms.", "Electrons between the atoms, as in an electride, count as an atom's unless the density has a maximum there.", "The values leave out spin–orbit coupling.", "The remaining notes are on the crystal's structure and ground state.", "r²SCAN puts the magnetic metals Cr, Fe and Co too low in energy beside many of their compounds, so one that has been made can seem unstable, most of all where that element is among its competing phases.", "r²SCAN can give a metal moments that are too large, or that the real one lacks, and can choose the wrong order."], "structure": {"cell": {"a": 4.161, "c": 20.465}, "sites": [["Fe", "3a", 0, 0, 0], ["Fe", "3a", 0, 0, 0.1196], ["Fe", "3a", 0, 0, 0.4913], ["Ir", "3a", 0, 0, 0.3681], ["Ir", "3a", 0, 0, 0.6188], ["Ir", "3a", 0, 0, 0.8714], ["Si", "3a", 0, 0, 0.2418], ["Si", "3a", 0, 0, 0.748]], "relaxed_in": "r²SCAN", "starting_structure": "a guess, made by putting other elements into another crystal's structure, and relaxing or resizing it with learned potentials"}, "values": {"mean_charges_e": {"Fe": 0.57, "Ir": -1.1, "Si": 0.8}, "charges_of_unlike_sites_e": {"Fe1": 0.78, "Fe2": 0.22, "Fe3": 0.69, "Ir1": -1.15, "Ir2": -0.91, "Ir3": -1.23, "Si1": 1.0, "Si2": 0.6}, "mean_basin_volumes_Å3": {"Fe": 9.7, "Ir": 17.6, "Si": 10.1}}, "ground_state": {"method": "r²SCAN", "program": "our DFT code", "energy_above_hull_meV_per_atom": 79, "magnetic_order": "ferromagnetic"}, "run_times": {"this_property": ["Our DFT code, r²SCAN single point with Bader charges (8 atoms, 864 k-points, spin-polarised): 2.6 min on 4 vCPUs (Intel Xeon)."]}}